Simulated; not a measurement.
{"formula": "C14H10Br2Cu2N4", "space_group": "C2/c", "property": "band gap", "method": {"name": "HSE06, without phonons or spin–orbit coupling, but for the values that name the coupling", "program": "dft", "known_error": "In our tests on 80 compounds of Cu or Ag, HSE06 missed the measured gap by 0.35 eV on average, and was usually too narrow."}, "notes": ["Coordinates of k are in the reciprocal axes of the conventional cell.", "The remaining notes are on the crystal's structure and ground state.", "r²SCAN binds monovalent Cu in halides too weakly against divalent Cu and the metal, by 0.3 to 0.5 eV for each Cu atom in our tests against measurement. So it makes the real CuCl, CuBr and CuI unstable, and halides with less Cu too stable."], "values": {"band_gap_eV": 1.71, "gap_type": "direct", "valence_top_at": "zone-boundary point k = (0, 1, 0)", "conduction_bottom_at": "zone-boundary point k = (0, 1, 0)", "least_direct_gap_eV": 1.71, "band_gap_with_spin_orbit_eV": 1.7}, "structure": {"cell": {"a": 10.616, "b": 16.894, "c": 9.164, "beta": 112.8}, "sites": [["Cu", "8f", 0.02, 0.1578, 0.1233], ["C", "8f", 0.0017, 0.0735, 0.8263], ["C", "8f", 0.0206, 0.2098, 0.8331], ["C", "8f", 0.0727, 0.2777, 0.9394], ["C", "8f", 0.1266, 0.3252, 0.1937], ["C", "8f", 0.1272, 0.3452, 0.8986], ["C", "8f", 0.1727, 0.3963, 0.1576], ["C", "8f", 0.1733, 0.4062, 0.0072], ["N", "8f", 0.0194, 0.1408, 0.9076], ["N", "8f", 0.0735, 0.268, 0.0862], ["H", "8f", -0.0045, 0.0185, 0.884], ["H", "8f", 0.1308, 0.3131, 0.3117], ["H", "8f", 0.1349, 0.3496, 0.7846], ["H", "8f", 0.2095, 0.4423, 0.2465], ["H", "8f", 0.2132, 0.4601, 0.9774], ["Br", "8f", 0.1952, 0.1108, 0.3757]], "relaxed_in": "r²SCAN+rVV10", "starting_structure": "a measured one from the Crystallography Open Database"}, "ground_state": {"method": "r²SCAN+rVV10", "program": "dft", "energy_above_hull_meV_per_atom": 246, "band_gap_eV": 0.76, "magnetic_order": "none"}, "notes_on_the_results": {"notes": ["The gap with spin–orbit coupling is HSE06's, less the 0.01 eV that the coupling takes from the gap in r²SCAN on this structure."]}, "run_times": {"this_property": ["HSE06 single point with band energies (64 atoms, 18 k-points, bands at 4 k-points): 43 s on 32 vCPUs (AMD EPYC).", "r²SCAN single point, 2 runs (64 atoms): 14 s (18 k-points) and 19 s (60 k-points) on 16 vCPUs (AMD EPYC).", "r²SCAN single point with band energies, 2 runs (64 atoms, 36 k-points): 16 s (bands at 6 k-points) and 35 s (bands at 72 k-points) on 16 vCPUs (AMD EPYC).", "r²SCAN+SOC single point with band energies (64 atoms, 3×3×3 k-mesh, with a search for the band edges over many further k-points): 42 s on 16 vCPUs (Intel Xeon).", "Together these used 57 vCPU-minutes.", "Of these, the runs added for a study of the band edges with spin–orbit coupling (methods run: r²SCAN, r²SCAN+SOC) used 34 vCPU-minutes.", "A calculation may also rest on runs that weren't added for it."]}}